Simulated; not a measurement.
{"formula": "NbO2", "space_group": "I4_1/a", "property": "the elastic constants, and the bulk, shear and Young's moduli", "method": {"name": "small strains, starting from the crystal as relaxed in vdW-DF3-opt2", "program": "VASP 6.6.1", "run_in": "vdW-DF3-opt2", "as_run": ["VASP strained the relaxed crystal, in vdW-DF3-opt2."], "in_general": "The cell is strained slightly along each independent direction, its atoms are relaxed, and the elastic constants are read from the stresses, in the ground state's own method and magnetic order. The moduli are Hill's means for a dense polycrystal at 0 K. They say how a perfect crystal gives at first, and nothing of when it yields or breaks. Our DFT code, VASP or ABINIT gives the forces and stresses, and our own scripts fit the constants to them. Outside our DFT code they also relax the atoms, and they correct VASP's stress for its cutoff."}, "notes": ["VASP strained the relaxed crystal, in vdW-DF3-opt2."], "values": {"bulk_modulus_in_GPa": null, "shear_modulus_in_GPa": null, "Young's_modulus_in_GPa": null}, "structure": {"origin_choice": 2, "cell": {"a": 13.695, "c": 6.023}, "sites": [["Nb", "16f", 0.1133, 0.1234, 0.4743], ["Nb", "16f", 0.125, 0.3834, 0.2214], ["O", "16f", 0.0131, 0.3735, -0.0149], ["O", "16f", 0.0273, 0.3763, 0.5058], ["O", "16f", 0.1248, 0.0238, 0.7484], ["O", "16f", 0.1255, 0.0127, 0.2569]], "relaxed_in": "vdW-DF3-opt2", "starting_structure": "a measured one from the Crystallography Open Database"}, "notes_on_the_results": {"notes": ["Stiffness: no result. A strained cell's calculation didn't finish."]}, "run_times": {"this_calculation": ["The learned potential PET-OMat, finite-difference Hessian to precondition DFT's relaxation (48 atoms): 24 s on 4 vCPUs (AMD EPYC).", "VASP, vdW-DF3-opt2 relaxation in a fixed cell for the elastic constants, unfinished (48 atoms, 8×8×8 k-mesh): 10 h on 32 vCPUs (AMD EPYC).", "Together these used 320 vCPU-hours."]}}